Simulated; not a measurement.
{"formula": "Sn4Te5", "space_group": "P-3m1", "property": "one free layer's structure and bands, and the energy to peel it off the crystal", "method": {"name": "r²SCAN+rVV10", "program": "dft", "known_error": "In our tests its exfoliation energies lay within the wide scatter of measurements for three crystals and 35% under the one measurement for a fourth, and of gapless layers only graphene has been compared, whose work function it put 0.3 eV too low."}, "notes": ["The layer's values leave out spin–orbit coupling.", "The shortest contact between the crystal's layers is Te–Te.", "The layer was relaxed with about 14 Å of vacuum between its images, keeping its symmetry, and wasn't tested for distortions or unstable vibrations. Its cell is converged to about 0.3% by its stress, with any steps made between relaxations in fixed cells.", "The space group and the ground state are the bulk crystal's, as are the sizes of the errors in the later notes, though their warnings about the method hold for the layer too."], "values": {"exfoliation_energy_meV_per_Å2": 21.1, "exfoliation_energy_meV_per_atom": 38, "layer_band_gap_eV": 0.0, "layer_states_at_fermi_level_per_eV_per_atom": 0.37, "layer_work_function_eV": 5.01, "layer_magnetic_order": "none", "layer_thickness_between_outermost_nuclei_Å": 14.79, "layer_strain_when_freed_percent": -0.7, "layer_spacing_in_the_crystal_Å": 17.59, "shortest_contact_between_layers_Å": 3.88}, "structure": {"free_layer": {"layer_group_in_its_standard_setting": "p-3m1", "cell": {"a": 4.302, "b": 4.302, "gamma": 120.0}, "columns": ["element", "x", "y", "height_Å"], "atoms": [["Sn", 0.0, 0.0, -5.799], ["Sn", 0.3333, 0.6667, -1.917], ["Sn", 0.6667, 0.3333, 1.917], ["Sn", 0.0, 0.0, 5.799], ["Te", 0.3333, 0.6667, -7.397], ["Te", 0.6667, 0.3333, -3.674], ["Te", 0.0, 0.0, 0.0], ["Te", 0.3333, 0.6667, 3.674], ["Te", 0.6667, 0.3333, 7.397]], "relaxed_in": "r²SCAN+rVV10"}, "bulk_crystal": {"cell": {"a": 4.335, "c": 17.593}, "sites": [["Sn", "2c", 0, 0, 0.3256], ["Sn", "2d", "1/3", "2/3", 0.1074], ["Te", "1a", 0, 0, 0], ["Te", "2d", "1/3", "2/3", 0.4159], ["Te", "2d", "1/3", "2/3", 0.794]], "relaxed_in": "r²SCAN+rVV10", "starting_structure": "a guess, made by putting other elements into another crystal's structure, and relaxing or resizing it with learned potentials"}}, "ground_state": {"method": "r²SCAN+rVV10", "program": "dft", "energy_above_hull_meV_per_atom": 0, "magnetic_order": "none"}, "run_times": {"this_property": ["r²SCAN+rVV10 single point, 5 runs (9 atoms, 676 k-points): 8 to 30 s each on 16 vCPUs (AMD EPYC), summing to 83 s.", "r²SCAN+rVV10 single point, 2 runs (9 atoms, 169 k-points, cell with vacuum): 16 to 18 s each on 4 vCPUs (AMD EPYC).", "r²SCAN+rVV10 relaxation in a fixed cell, 3 runs (9 atoms, 169 k-points, cell with vacuum, 5 steps): 9 to 11 s each on 16 vCPUs (AMD EPYC), summing to 30 s.", "r²SCAN+rVV10 single point with band energies (9 atoms, 169 k-points, bands at 60 k-points, cell with vacuum): 11 s on 16 vCPUs (AMD EPYC).", "Together these used 35 vCPU-minutes."]}}